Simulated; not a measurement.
{"material": "amorphous B₀.₉Y₀.₁O₁.₅ on InSb", "family": "amorphous insulators on silicon, germanium and other cubic channels", "design": {"channel": "InSb", "host": "B", "guest": "Y", "share": 0.1, "nitrogen": 0}, "what": "one cell of amorphous B₀.₉Y₀.₁O₁.₅", "formula": "Y5B45O75", "method": "Quenched from the melt with the learned potential PET-MAD, which also gave the vibrations, and relaxed with its cell in r²SCAN (our DFT code). The gap with vibrations is from one snapshot, so its difference from the gap at rest is noisy. A gap is at Γ. It passes over one filled level for every 20 anions, and up to as many empty ones that are spread over fewer than ten atoms. The optical permittivity is from r²SCAN in VASP.", "check_against_measurements": {"summary": "This method failed its check, against internal photoemission from one group on 12 channels and photoemission from seven groups on silicon. Between channels, a change in the insulator's conduction edge over the channel's valence edge was 0.68 eV off (root mean square), where 0.5 was allowed and predicting no change gives 0.70. A change of insulator was 0.69 eV off for electrons, against 0.64, and 0.87 for holes, against 0.92. Without silica, both were about twice as far off as predicting no change. Against internal photoemission, the conduction edges of insulators other than silica lay 0.5 eV too low on silicon, on average, and 0.5 eV too high on germanium. Barriers for holes were 0.7 eV too high on average, and Al₂O₃'s and HfO₂'s on silicon 0.9 to 2.3 eV too high. Nine of the alloy channels weren't compared, SiGe among them. The channel's gap, which the barrier for electrons subtracts, is unchecked, as are the density, the permittivity and the bonds.", "properties": {}}, "caveats": ["By our own rule, a cell is partly crystallised if its cations' strongest Bragg peak is over half a perfect crystal's. Glassy ones have 0.15 to 0.4 of it, and some lie between.", "The hybrid's gaps of these glasses can miss those of real films by about 2 eV either way. Silica's is 9.9 eV against a measured 8.9 (Afanas'ev and Stesmans, 2000)."], "quench_ps": 14.4, "partly_crystallised": false, "density_g_cm3": 2.234, "optical_permittivity_zz": 2.324, "gap_ev": {"r2scan": 5.771, "hse06": 6.879, "dielectric_dependent_pbe0": 9.441, "dielectric_dependent_pbe0_with_vibrations": 9.273}, "cations": {"B": {"anions_around": 3.067, "median_bond_angstrom": 1.372}, "Y": {"anions_around": 6.4, "median_bond_angstrom": 2.345}}, "largest_force_left_ev_angstrom": 0.057, "structure_from_learned_potential": {"lattice_angstrom": [[11.839, 0.0, 0.0], [0.0, 11.839, 0.0], [0.0, 0.0, 11.839]], "sites_fractional": [["Y", 0.1999, 0.8358, 0.2882], ["O", 0.0391, 0.3025, 0.5568], ["O", 0.1865, 0.5196, 0.1434], ["O", 0.1042, 0.6555, 0.2767], ["O", 0.468, 0.2782, 0.2409], ["O", 0.1832, 0.4787, 0.3378], ["O", 0.6206, 0.7911, 0.0389], ["B", 0.5973, 0.8317, 0.4622], ["O", 0.3328, 0.9684, 0.2486], ["O", 0.5254, 0.3075, 0.0482], ["O", 0.4964, 0.9297, 0.8783], ["O", 0.0521, 0.8818, 0.4325], ["O", 0.401, 0.696, 0.5731], ["O", 0.48, 0.8724, 0.1571], ["B", 0.81, 0.8425, 0.7616], ["O", 0.968, 0.9201, 0.1405], ["B", 0.0521, 0.0728, 0.2991], ["B", 0.446, 0.9584, 0.2248], ["Y", 0.4992, 0.324, 0.875], ["B", 0.108, 0.5644, 0.3511], ["O", 0.9086, 0.6261, 0.9341], ["B", 0.6516, 0.9261, 0.6426], ["B", 0.836, 0.456, 0.5798], ["B", 0.2736, 0.0715, 0.2972], ["B", 0.4419, 0.319, 0.5413], ["Y", 0.526, 0.7412, 0.8886], ["B", 0.1408, 0.6286, 0.1513], ["O", 0.0934, 0.9604, 0.7165], ["O", 0.9042, 0.1365, 0.8415], ["B", 0.9655, 0.0777, 0.9214], ["B", 0.345, 0.6942, 0.6763], ["B", 0.842, 0.7387, 0.2621], ["O", 0.5737, 0.668, 0.735], ["O", 0.4092, 0.081, 0.575], ["B", 0.2627, 0.4138, 0.8718], ["Y", 0.6121, 0.2444, 0.3764], ["B", 0.7486, 0.3684, 0.1898], ["O", 0.7189, 0.9035, 0.7322], ["O", 0.3323, 0.7527, 0.9488], ["O", 0.9817, 0.1039, 0.2143], ["B", 0.4879, 0.0336, 0.8618], ["O", 0.2975, 0.59, 0.7039], ["B", 0.6974, 0.6724, 0.3848], ["O", 0.9782, 0.3551, 0.1822], ["B", 0.5398, 0.3193, 0.1558], ["O", 0.3234, 0.4369, 0.9666], ["B", 0.9111, 0.8323, 0.0888], ["O", 0.4893, 0.5294, 0.9117], ["O", 0.1782, 0.6837, 0.8371], ["O", 0.7971, 0.7502, 0.8294], ["B", 0.4017, 0.5266, 0.9813], ["B", 0.9235, 0.3256, 0.2787], ["O", 0.0151, 0.0789, 0.4092], ["B", 0.9601, 0.608, 0.506], ["B", 0.3605, 0.1341, 0.4848], ["O", 0.9549, 0.7228, 0.5052], ["O", 0.3354, 0.7822, 0.7488], ["O", 0.9571, 0.9875, 0.5747], ["O", 0.854, 0.3009, 0.7355], ["B", 0.749, 0.3527, 0.7335], ["O", 0.2988, 0.7814, 0.4219], ["O", 0.8539, 0.7521, 0.1497], ["B", 0.9608, 0.3247, 0.4786], ["B", 0.3125, 0.6961, 0.048], ["O", 0.8577, 0.3709, 0.5054], ["O", 0.2935, 0.1728, 0.2375], ["O", 0.7456, 0.4436, 0.6532], ["O", 0.0446, 0.2387, 0.7476], ["B", 0.5259, 0.0757, 0.5807], ["B", 0.2167, 0.589, 0.7889], ["O", 0.8072, 0.3323, 0.2845], ["O", 0.8994, 0.8131, 0.3319], ["O", 0.7823, 0.6506, 0.3059], ["O", 0.0637, 0.0204, 0.9062], ["O", 0.2108, 0.2726, 0.6385], ["B", 0.9209, 0.4078, 0.0963], ["O", 0.6651, 0.9543, 0.1537], ["O", 0.527, 0.3852, 0.51], ["B", 0.9312, 0.2258, 0.7749], ["O", 0.5678, 0.0012, 0.6591], ["B", 0.0119, 0.9865, 0.4747], ["O", 0.2901, 0.0772, 0.4167], ["O", 0.1834, 0.4821, 0.8248], ["B", 0.1203, 0.9515, 0.8307], ["O", 0.2982, 0.3156, 0.8177], ["O", 0.9212, 0.0842, 0.0278], ["O", 0.4831, 0.8464, 0.4675], ["B", 0.9831, 0.5829, 0.0109], ["O", 0.2967, 0.3705, 0.2129], ["B", 0.9884, 0.9402, 0.6763], ["O", 0.1552, 0.0272, 0.2745], ["O", 0.6935, 0.1251, 0.2647], ["B", 0.2561, 0.78, 0.8476], ["O", 0.2297, 0.7217, 0.129], ["O", 0.0491, 0.6495, 0.076], ["B", 0.3, 0.301, 0.7009], ["O", 0.9184, 0.8729, 0.7365], ["O", 0.6702, 0.5994, 0.4652], ["O", 0.671, 0.8721, 0.5412], ["O", 0.3914, 0.2464, 0.4635], ["O", 0.6432, 0.7753, 0.3718], ["O", 0.201, 0.8839, 0.8697], ["O", 0.5948, 0.138, 0.5162], ["O", 0.9804, 0.4665, 0.02], ["B", 0.0949, 0.2721, 0.6507], ["B", 0.8731, 0.7325, 0.9145], ["O", 0.0333, 0.5501, 0.439], ["B", 0.2222, 0.4551, 0.2299], ["B", 0.965, 0.8011, 0.4233], ["O", 0.4769, 0.1396, 0.8546], ["B", 0.632, 0.0388, 0.2274], ["O", 0.381, 0.6041, 0.0667], ["O", 0.9091, 0.8253, 0.9749], ["O", 0.8938, 0.5546, 0.5831], ["B", 0.3915, 0.7771, 0.4857], ["O", 0.5187, 0.0369, 0.267], ["O", 0.8033, 0.4043, 0.0959], ["Y", 0.5788, 0.5525, 0.6101], ["B", 0.3482, 0.2711, 0.2345], ["B", 0.5923, 0.8688, 0.1135], ["O", 0.6349, 0.3671, 0.2088], ["O", 0.4046, 0.3225, 0.6552], ["B", 0.9578, 0.0348, 0.1245], ["O", 0.6572, 0.3336, 0.7921], ["O", 0.9863, 0.3, 0.3698]]}, "structure_after_r2scan": {"lattice_angstrom": [[11.753, 0.287, 0.484], [0.287, 12.047, -0.612], [0.484, -0.612, 11.246]], "sites_fractional": [["Y", 0.2087, 0.8499, 0.2698], ["O", 0.0751, 0.2811, 0.5512], ["O", 0.2051, 0.5114, 0.1043], ["O", 0.1183, 0.6458, 0.2696], ["O", 0.4688, 0.2689, 0.2269], ["O", 0.2084, 0.4714, 0.3052], ["O", 0.6181, 0.7754, 0.0094], ["B", 0.592, 0.792, 0.4678], ["O", 0.3355, 0.9854, 0.2408], ["O", 0.5561, 0.3349, 0.0459], ["O", 0.4913, 0.9745, 0.9293], ["O", 0.0528, 0.8923, 0.4194], ["O", 0.3593, 0.7055, 0.5533], ["O", 0.4853, 0.8608, 0.1646], ["B", 0.7804, 0.8398, 0.7723], ["O", 0.9133, 0.9276, 0.171], ["B", 0.0402, 0.0832, 0.2966], ["B", 0.4495, 0.9608, 0.2257], ["Y", 0.5174, 0.327, 0.8662], ["B", 0.1336, 0.5609, 0.3407], ["O", 0.9236, 0.6288, 0.9201], ["B", 0.6277, 0.8998, 0.6507], ["B", 0.8759, 0.4869, 0.6062], ["B", 0.2642, 0.0866, 0.2991], ["B", 0.4369, 0.3042, 0.5698], ["Y", 0.5071, 0.7904, 0.8679], ["B", 0.1511, 0.62, 0.1359], ["O", 0.0529, 0.9371, 0.7198], ["O", 0.88, 0.1642, 0.8719], ["B", 0.927, 0.0889, 0.9412], ["B", 0.3903, 0.702, 0.6732], ["B", 0.8492, 0.7178, 0.2828], ["O", 0.5135, 0.681, 0.6852], ["O", 0.397, 0.0617, 0.5738], ["B", 0.2479, 0.4469, 0.8612], ["Y", 0.5887, 0.2072, 0.3785], ["B", 0.761, 0.3507, 0.2095], ["O", 0.6662, 0.8579, 0.7531], ["O", 0.3153, 0.822, 0.9675], ["O", 0.9733, 0.1093, 0.209], ["B", 0.4671, 0.0649, 0.8904], ["O", 0.3295, 0.607, 0.7224], ["B", 0.717, 0.6212, 0.4043], ["O", 0.9901, 0.3753, 0.1833], ["B", 0.5554, 0.3168, 0.1578], ["O", 0.3538, 0.454, 0.9053], ["B", 0.8739, 0.833, 0.1119], ["O", 0.5289, 0.5155, 0.8451], ["O", 0.184, 0.7312, 0.8329], ["O", 0.8134, 0.7435, 0.8137], ["B", 0.4259, 0.5439, 0.9023], ["B", 0.9435, 0.3293, 0.2807], ["O", 0.9912, 0.0829, 0.4124], ["B", 0.997, 0.6245, 0.5223], ["B", 0.3465, 0.1276, 0.4991], ["O", 0.0012, 0.7375, 0.5204], ["O", 0.3567, 0.8071, 0.7527], ["O", 0.9312, 0.9902, 0.577], ["O", 0.8734, 0.3115, 0.7484], ["B", 0.7734, 0.3668, 0.7333], ["O", 0.3095, 0.7926, 0.3865], ["O", 0.8382, 0.7428, 0.1697], ["B", 0.9998, 0.3257, 0.4824], ["B", 0.3099, 0.725, 0.0157], ["O", 0.9115, 0.3972, 0.5282], ["O", 0.2879, 0.1862, 0.2469], ["O", 0.7857, 0.4733, 0.6909], ["O", 0.0332, 0.1857, 0.7273], ["B", 0.5133, 0.054, 0.5847], ["B", 0.2308, 0.6282, 0.794], ["O", 0.8268, 0.3202, 0.2972], ["O", 0.9012, 0.7936, 0.3568], ["O", 0.8147, 0.6204, 0.3241], ["O", 0.0315, 0.0352, 0.916], ["O", 0.2213, 0.2127, 0.6518], ["B", 0.9215, 0.417, 0.103], ["O", 0.6761, 0.9186, 0.1523], ["O", 0.5245, 0.365, 0.539], ["B", 0.9268, 0.2193, 0.7822], ["O", 0.5486, 0.9847, 0.669], ["B", 0.9945, 0.9923, 0.4719], ["O", 0.2684, 0.0905, 0.4263], ["O", 0.1824, 0.536, 0.8403], ["B", 0.0958, 0.966, 0.8286], ["O", 0.2188, 0.3404, 0.8233], ["O", 0.8654, 0.0739, 0.0453], ["O", 0.4834, 0.8339, 0.4682], ["B", 0.9854, 0.5847, 0.0041], ["O", 0.308, 0.35, 0.1494], ["B", 0.9475, 0.9463, 0.6825], ["O", 0.1507, 0.0446, 0.2673], ["O", 0.7121, 0.093, 0.2666], ["B", 0.258, 0.8245, 0.8379], ["O", 0.2372, 0.7107, 0.1136], ["O", 0.0561, 0.6451, 0.0703], ["B", 0.276, 0.2848, 0.7236], ["O", 0.8509, 0.9211, 0.7467], ["O", 0.7021, 0.5486, 0.4843], ["O", 0.6666, 0.843, 0.5431], ["O", 0.396, 0.2314, 0.4814], ["O", 0.6336, 0.7034, 0.39], ["O", 0.2006, 0.9304, 0.8495], ["O", 0.5888, 0.1117, 0.5256], ["O", 0.9659, 0.4744, 0.0166], ["B", 0.1037, 0.2279, 0.6439], ["B", 0.8745, 0.7303, 0.9106], ["O", 0.0698, 0.5539, 0.4474], ["B", 0.2398, 0.444, 0.1848], ["B", 0.9827, 0.8008, 0.4324], ["O", 0.4462, 0.1614, 0.8611], ["B", 0.6462, 0.0142, 0.227], ["O", 0.3967, 0.6454, 0.9653], ["O", 0.8814, 0.8228, 0.9905], ["O", 0.9216, 0.588, 0.6059], ["B", 0.3825, 0.7762, 0.4704], ["O", 0.5262, 0.0363, 0.2658], ["O", 0.8059, 0.3968, 0.1126], ["Y", 0.5965, 0.516, 0.6414], ["B", 0.3506, 0.2664, 0.2098], ["B", 0.5966, 0.8463, 0.1061], ["O", 0.6468, 0.3321, 0.2309], ["O", 0.388, 0.3113, 0.689], ["B", 0.9132, 0.0355, 0.1416], ["O", 0.6673, 0.3342, 0.7462], ["O", 0.0149, 0.2976, 0.3618]]}, "run_times": ["r²SCAN and HSE06 on the channel's crystal in our DFT code (8 atoms): 59 s on 16 vCPUs (AMD EPYC).", "melt, quench and vibrations of the glass with PET-MAD, 6 runs (125 atoms): 1,963 to 2,619 s each on 4 vCPUs (AMD EPYC).", "r²SCAN relaxation of the glass in our DFT code, 6 runs (125 atoms): 328 to 1,206 s each on 16 vCPUs (Intel Xeon).", "levels of the glass in our DFT code, once with HSE06 and twice with dielectric-dependent PBE0, 6 runs (125 atoms): 418 to 707 s each on 16 vCPUs (Intel Xeon).", "melt and quench of the insulator on the channel with PET-MAD, 10 runs (325 atoms): 1,484 to 2,326 s each on 16 vCPUs (AMD EPYC, Intel Xeon).", "r²SCAN relaxation of the stack in our DFT code, 10 runs (325 atoms): 506 to 1,696 s each on 16 vCPUs (AMD EPYC, Intel Xeon)."]}